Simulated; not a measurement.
{"formula": "Hf9W4As", "space_group": "P6_3/mmc", "property": "relaxed structure and formation energy", "method": {"name": "r²SCAN", "program": "dft", "known_error": "On alloys and other crystals with few anions or none in our tests, it missed measured formation enthalpies by 0.05 eV per atom and volumes by 1.5% on average. Its competing phases and elements may have used any of our builds. Put on one zero, their energies agreed within 0.13 meV per atom in nine of ten, but about one magnetic run in fifty ended in another state."}, "notes": ["A learned potential took the relaxation's first steps, and DFT finished it. No distortion of lower symmetry was looked for, except any that an order of spins or orbitals brings, so the crystal may be unstable against one.", "The values with spin–orbit coupling rest on a further run, with no atom moved. All the others leave it out.", "The hull is built from a list of measured and predicted phases of these elements, in the same method. Most of those were relaxed by a learned potential and then loosely by DFT, which in a few left the potential's cell as it was.", "In our tests the cohesive energies of 22 transition metals missed by 0.4 eV per atom on average, and a compound carries its elements' errors in proportion.", "The states at the Fermi level are averaged over about 0.1 eV.", "A label such as Hf1 counts that element's sites, in the structure's order.", "Our list of phases has no other structure of this formula, so none was compared."], "values": {"formation_energy_eV_per_atom": -0.28, "energy_above_hull_meV_per_atom": 0, "cohesive_energy_eV_per_atom": 6.85, "band_gap_eV": 0.0, "states_at_fermi_level_per_eV_per_atom": 0.55, "unenhanced_sommerfeld_coefficient_mJ_per_K2_per_mol_of_atoms": 1.3, "density_g_per_cm3": 14.17, "volume_Å3_per_atom": 20.23, "magnetic_order": "none", "formation_energy_with_spin_orbit_eV_per_atom": -0.277, "band_gap_with_spin_orbit_eV": 0.0, "states_at_fermi_level_with_spin_orbit_per_eV_per_atom": 0.56, "dimensions_of_bonding": 3, "is_polar": false, "nearest_neighbours_Å": {"W–W": 2.72, "Hf–As": 2.73, "Hf–W": 2.88}, "neighbours": {"Hf1": "2 W at 2.92 Å, 1 As at 3.12 Å and 10 Hf (4 at 3.26, 4 at 3.27 and 2 at 3.28 Å)", "Hf2": "1 As at 2.73 Å, 4 W (1 at 2.88, 1 at 2.96 and 2 at 3.09 Å) and 9 Hf at 3.04 to 3.61 Å", "W1": "6 W at 2.72 Å and 6 Hf at 2.96 Å [icosahedron]", "W2": "4 W (2 at 2.72 and 2 at 2.85 Å) and 8 Hf (2 at 2.88, 2 at 2.92 and 4 at 3.09 Å) [icosahedron]", "As": "9 Hf (6 at 2.73 and 3 at 3.12 Å)"}, "lowest_mixture_of_other_formulas": [{"formula": "HfW2", "space_group": "Fd-3m", "share_of_atoms": 0.429, "formation_energy_eV_per_atom": -0.166, "structure_is_from": "the Materials Project"}, {"formula": "Hf3As", "space_group": "C2/c", "share_of_atoms": 0.286, "formation_energy_eV_per_atom": -0.719, "structure_is_from": "the Materials Project"}, {"formula": "Hf", "share_of_atoms": 0.286}], "energy_above_that_mixture_meV_per_atom": -3}, "structure": {"cell": {"a": 8.685, "c": 8.671}, "sites": [["Hf", "6h", 0.5408, 0.0816, 0.25], ["Hf", "12k", 0.1948, 0.3896, 0.0468], ["W", "2a", 0, 0, 0], ["W", "6h", 0.8905, 0.781, 0.25], ["As", "2c", "1/3", "2/3", 0.25]], "relaxed_in": "r²SCAN", "before_relaxation": {"source": "a calculated one from the Materials Project", "space_group": "P6_3/mmc", "cell": {"a": 8.703, "c": 8.71}, "sites": [["Hf", "6h", 0.5401, 0.0802, 0.25], ["Hf", "12k", 0.1952, 0.3904, 0.046], ["W", "2a", 0, 0, 0], ["W", "6h", 0.8899, 0.7798, 0.25], ["As", "2c", "1/3", "2/3", 0.25]]}}, "notes_on_the_results": {"notes": ["The formation energy is relative to hcp Hf, bcc W and black As (not its usual form).", "The relaxed crystal is itself among the listed phases, one from the Materials Project, and the Materials Project or the COD lists a sample in its space group.", "No lower state came from starting with parallel or opposed spins."]}, "run_times": {"relaxation_and_ground_state": ["The learned potential PET-MAD, first guess at the structure, which DFT may not use (28 atoms): 10 s on 4 vCPUs (Intel Xeon).", "r²SCAN single point, 10 runs (28 atoms): from 54 s to 5.7 min (both of those: 4×4×4 k-mesh, spin-polarised, light settings) on 4 vCPUs, summing to 17 min.", "r²SCAN single point (56 atoms, 32 k-points, spin-polarised, light settings): 2.1 min on 16 vCPUs (AMD EPYC).", "r²SCAN relaxation (28 atoms, 5×5×5 k-mesh, 5 steps): 60 s on 4 vCPUs (Intel Xeon 6975P-C).", "r²SCAN single point with band energies (28 atoms, 5×5×5 k-mesh, bands at 58 k-points): 2.0 min on 4 vCPUs (Intel Xeon Platinum 8488C).", "r²SCAN single point with density of states (28 atoms, 4×4×4 k-mesh, 8×8×8 k-mesh for the density of states): 53 s on 4 vCPUs (AMD EPYC 9R45).", "r²SCAN+SOC single point with density of states (28 atoms, 4×4×4 k-mesh, 8×8×8 k-mesh for the density of states): 6 s on one H100 GPU.", "Together these used 2.0 vCPU-hours and 6 s of an H100."]}}